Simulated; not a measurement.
{"formula": "B6P", "space_group": "R-3m", "property": "sound speeds, the Debye temperature, and rough estimates of the thermal conductivity", "method": {"name": "Christoffel's equation for sound, starting from the crystal as relaxed in r²SCAN", "program": "VASP 6.6.1", "run_in": "r²SCAN", "by_quantity": ["Debye temperature, longitudinal speed of sound, transverse speed of sound: r²SCAN, from the elastic constants"], "in_general": "The elastic constants, from strained cells in the ground state's own method, give the speeds and the Debye temperature. Cahill's model gives the conductivity of a glass, and Slack's formula a rough one for the crystal, with no scattering calculated and the anharmonicity guessed from Poisson's ratio. In our test on 51 measured crystals, with r²SCAN's elastic constants, Slack's was typically off by a factor of 2.6, either way. The ground state's own program gives the stresses. Our own scripts fit the elastic constants to them, and apply the published formulas."}, "values": {"longitudinal_sound_speed_of_a_polycrystal_in_km/s": 13.55, "shear_sound_speed_of_a_polycrystal_in_km/s": 8.85, "Debye_mean_of_the_sound_speeds_in_km/s": 9.69, "highest_sound_speed_in_any_direction_in_km/s": 13.87, "lowest_sound_speed_in_any_direction_in_km/s": 8.63, "acoustic_impedance_of_a_polycrystal_in_MRayl": 35.3, "Debye_temperature_from_the_elastic_constants_in_K": 1402, "least_lattice_thermal_conductivity_at_300_K_by_Cahill's_model_in_W/(m_K)": 1.8, "lattice_thermal_conductivity_at_300_K_by_Slack's_formula_in_W/(m_K)": 137.4}, "structure": {"cell": {"a": 5.977, "c": 11.829}, "sites": [["B", "18h", 0.1047, 0.8953, 0.3826], ["B", "18h", 0.1556, 0.8444, 0.5284], ["P", "6c", 0, 0, 0.0948]], "relaxed_in": "r²SCAN", "starting_structure": "a calculated one from the Materials Project"}, "notes_on_the_results": {"notes": ["Sound, from the elastic constants by VASP's r²SCAN: in a polycrystal 13.55 km/s lengthwise and 8.85 in shear, from a bulk modulus of 207 GPa, a shear modulus of 204 GPa and a density of 2.61 g/cm³. Its acoustic impedance is 35.3 MRayl.", "The three waves' speeds in km/s are 13.77, 9.10 and 8.73 along a; 12.82, 8.97 and 8.97 along c. Over all directions they range from 8.63 to 13.87.", "Debye temperature: 1402 K, from a mean speed of 9.69 km/s, which is over the single crystal's directions and weights the slowest waves most.", "Cahill's model gives 1.80 W/(m K) at 300 K for the conductivity that its lattice would have as a glass, which is roughly the least that it could have.", "Slack's formula gives 140 W/(m K) at 300 K, for 14 atoms in the primitive cell and a Grüneisen parameter of 1.05, which is only guessed from Poisson's ratio, 0.13. No scattering of phonons was calculated."]}, "run_times": {"this_calculation": ["The learned potential PET-OMat, finite-difference Hessian to precondition DFT's relaxation, 4 runs (14 atoms): 11 to 12 s each on 4 vCPUs (AMD EPYC), summing to 46 s.", "VASP, r²SCAN relaxation in a fixed cell for the elastic constants, 4 runs (14 atoms, 175 k-points, 3 steps): 2.0 to 2.6 min each on 16 vCPUs (AMD EPYC), summing to 9.3 min.", "Together these used 2.5 vCPU-hours."]}}